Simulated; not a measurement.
{"formula": "SrCaNi2P2", "space_group": "P-3m1", "property": "orbital make-up of the electronic states", "method": {"name": "r²SCAN, with Löwdin's projections of the states", "program": "our DFT code", "known_error": "In our tests on 61 crystals, our DFT code and VASP agreed within 0.05 eV on a centre and 1 point on a share nine times in ten, but another choice of orbitals often changes a share by 10 to 60% of itself, and typically moves a centre by 0.1 eV, or by 0.3 for an early metal's d and 0.7 for a metal's p."}, "notes": ["Our DFT code projects the states on free atoms' orbitals, made orthogonal by Löwdin's method, and our own script averages over energy, so counts and shares are approximate.", "A shell's centre is the mean energy of the middle 80% of its filled states, over all its element's atoms, and its marks are the means around their 10% and 90% points. Its count includes its share of the bonds, so a formally empty shell has one too.", "Energies are from the Fermi level, and states are counted down to −12 eV, or −17 for P 3p. A shell may have gaps between its marks, so its centre is a mean and needn't be a level. Weight in a distant band can pull a mark far out, and the centre too.", "Densities of states are of both spins, and are converged to about 5%, except beside narrow peaks and in dips. Those at the Fermi level are averaged over about 0.1 eV, so beside a steep edge they take in its tail.", "The rest of the states lies in shells that aren't named, such as most elements' outer s, or in no orbital, as between the atoms. Most metals' empty p shells aren't projected on, so their neighbours' counts and shares take in part of that weight.", "The empty d shells of Sr and Ca are projected on for the shares, and not for the counts.", "The d shells of Sr and Ca are wide enough to take in part of the neighbours' states, so their weight at the Fermi level can be too high."], "structure": {"cell": {"a": 3.86, "c": 8.719}, "sites": [["Sr", "1a", 0, 0, 0], ["Ca", "1b", 0, 0, 0.5], ["Ni", "2d", "1/3", "2/3", 0.2604], ["P", "2d", "1/3", "2/3", 0.7391]], "relaxed_in": "r²SCAN", "starting_structure": "a calculated one from the Alexandria database"}, "values": {"filled_shells": {"Ni 3d": {"electrons_per_atom": 9.0, "centre_eV": -1.69, "lower_mark_eV": -3.5, "upper_mark_eV": -0.6}, "P 3p": {"electrons_per_atom": 4.4, "centre_eV": -3.24, "lower_mark_eV": -4.9, "upper_mark_eV": -0.5}}, "states_at_the_fermi_level_per_eV_per_atom": 0.66, "mean_states_per_eV_per_atom_in_ranges_from_the_fermi_level": {"−1.5 to 0 eV": 1.12, "−0.3 to 0 eV": 0.91, "0 to 0.3 eV": 0.39, "0 to 1.5 eV": 0.34}, "shares_at_the_fermi_level_percent": {"Ni 3d": 54, "P 3p": 28, "Sr 4d": 6, "Ca 3d": 6, "the rest": 5}, "states_at_the_fermi_level_per_eV_per_atom_of_its_element": {"Sr 4d": 0.25, "Ca 3d": 0.23, "Ni 3d": 1.07, "P 3p": 0.56}}, "ground_state": {"method": "r²SCAN", "program": "our DFT code", "energy_above_hull_meV_per_atom": 30, "magnetic_order": "none"}, "notes_on_the_results": {"notes": ["Within 1.5 eV of the Fermi level the density of states, per eV and atom and averaged over about 0.1 eV, is highest (3.85) at the lower end of that range. Within 1.5 eV of the Fermi level it is lowest (0.21) at +0.55 eV."]}, "run_times": {"this_property": ["Our DFT code, r²SCAN single point with density of states, 2 runs (6 atoms, 484 k-points, 3,200-point k-mesh for the density of states): 9 to 11 s each on 16 vCPUs (AMD EPYC).", "Of these, the runs added for the analysis of the shells (methods run: r²SCAN) used 2.9 vCPU-minutes.", "Of these, the runs added for the analysis of the Fermi level (methods run: r²SCAN) used 2.4 vCPU-minutes.", "A calculation may also rest on runs that weren't added for it."]}}